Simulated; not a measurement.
{"material": "Pd5Ga3", "space_group": "Pbam (55)", "method": "Plane-wave PAW DFT in our DFT code, on a perfect, fully ordered crystal, which may really be disordered, or stable only at another pressure or temperature. The main method, r²SCAN, relaxed it at 0 K within its space group, and searched its primitive cell for a lower electronic or magnetic state. Its Fermi surface is in r²SCAN, PBEsol, LAK (the meta-GGA of Lebeda, Aschebrock and Kümmel), HSE06 and r²SCAN with spin–orbit coupling, all from that structure and any moments, with no further search. Spin–orbit coupling is left out unless it's named. The interpolated bands were cut into sheets at a row of energies, for a thermal mean at 295 K, and Chambers's formula was summed over the electrons' semiclassical orbits on them, without magnetic breakdown. Except in any section on phonons, the scattering isn't calculated. Every state is assumed to have either the same mean free path λ or the same relaxation time, whose size then cancels from the weak-field Hall coefficient. In r²SCAN, PBEsol, LAK, HSE06 and r²SCAN with spin–orbit coupling the sheets are the program's coarser ones, since the run with the usual ones failed. The Hall tensors for assumed scattering in r²SCAN, PBEsol, LAK, HSE06 and r²SCAN with spin–orbit coupling, at 295 K, and any bands' parts of them, come instead from further runs, in which our own code summed the weak-field limit of Chambers's formula over the sheets' triangles, with no orbits. Those sheets were cut at the usual accuracy, though in r²SCAN with spin–orbit coupling without the program's optional refinement.", "definitions": "The Hall tensor R is that of E = (R B) × J, and is negative for electrons. Its mean is a third of its trace. The Hall density is 1/|eR|, from that mean, and counts the carriers only for a single round pocket. ρλ is the resistivity times an equal path, and its mean is that of the mean conductivity. The Hall mobility is the size of the mean R over the mean resistivity, so in an anisotropic metal it mixes directions. It's left out where the anisotropy is extreme, or puts it above the mobility for every choice of axes. The ballistic conductance is per area of the named plane. x lies along a, y in the plane of a and b, and z at right angles to both.", "tests": "Our tests, as shares of a Hall tensor's largest component (or of 0.5e-10 m³/C, if that is more), for assumed scattering: in the main method, finer meshes and sheets moved about 4,000 metals' tensors at 0 K by a median 0.3%, about one in 100 by over 10%, and the worst by 56%. Our own sum over the triangles stands in for the orbits where the usual sheets failed, where ρλ differs over tenfold between directions, or where the tensors at 0 and 295 K lie very far apart. In PBEsol, VASP with BoltzTraP2 repeated 131 cells of up to 8 atoms within a median 2.5% for equal paths and 5% for equal times, though a tenth were over about 20% off, and the worst 73%. The finer settings moved the mean transverse magnetoresistance at 100 T nm by a median 0.3% of itself and up to 20%, where it's over 0.001%. HSE06's k-mesh is twice as coarse as the others', and neither it nor the phonons' meshes were tested.", "lab_check": "Our Hall coefficients missed their lab check, which was fixed beforehand for equal paths. In 15 nonmagnetic compounds at room temperature, two of them silicides and none an aluminide, the main method's differed from the measured ones by a median 59%, with one sign wrong, and 5 of 14 elements' signs were wrong too. For equal times the compounds' differed by 57%, with no sign wrong. With the phonons' own scattering they differed by 39%, with no sign wrong, in the 14 that gave a value. Most of the measurements are of films or were read off figures, and three doubtful ones were left out. Other studies of three of our worst misses, which we looked for only afterwards, differ from those used by up to tenfold and lie nearer to ours, so these figures may overstate our errors up to twofold.", "series": ["The Ga–Pd system: Hall coefficients", "Crystals in Pbam with 2+4+4 Pd and 2+4 X in the primitive cell: Hall coefficients"], "doubts": ["Some of these results are doubtful; see the notes after them."], "with_the_phonons'_scattering": "Its phonons weren't calculated, so its stability is unchecked too.", "Hall_coefficient_at_295_K_for_assumed_scattering_1e-10_m3_C": {"r²SCAN": {"equal_mean_free_paths": {"field along a": -2.31, "field along b": -4.49, "field along c": -3.62, "mean": -3.47}, "equal_relaxation_times": {"field along a": 0.461, "field along b": 0.855, "field along c": -1.55, "mean": -0.079}}, "PBEsol": {"equal_mean_free_paths": {"field along a": -2.55, "field along b": -4.12, "field along c": -4.06, "mean": -3.58}, "equal_relaxation_times": {"field along a": 0.274, "field along b": 1.31, "field along c": -1.84, "mean": -0.084}}, "LAK": {"equal_mean_free_paths": {"field along a": -1.99, "field along b": -4.79, "field along c": -3.11, "mean": -3.29}, "equal_relaxation_times": {"field along a": 0.552, "field along b": 0.264, "field along c": -1.3, "mean": -0.16}}, "HSE06": {"equal_mean_free_paths": {"field along a": -2.16, "field along b": -3.83, "field along c": -3.64, "mean": -3.21}, "equal_relaxation_times": {"field along a": -0.053, "field along b": 1.17, "field along c": -1.54, "mean": -0.14}}, "r²SCAN with spin–orbit coupling": {"equal_mean_free_paths": {"field along a": -2.3, "field along b": -4.19, "field along c": -3.9, "mean": -3.46}, "equal_relaxation_times": {"field along a": 0.594, "field along b": 0.997, "field along c": -1.65, "mean": -0.018}}}, "its_mean_for_equal_paths": {"sign": "All 5 methods with a value have it negative, though they share that assumption.", "range_across_methods_1e-10_m3_C": 0.37, "as_percent_of_their_mean_size": 11.0}, "from_that_mean": {"r²SCAN": {"sign": "as of electrons", "Hall_density_1e22_per_cm3": 1.8, "Hall_density_per_atom": 0.262, "Hall_mobility_for_each_nm_of_path_cm2_V_s": 1.97}, "PBEsol": {"sign": "as of electrons", "Hall_density_1e22_per_cm3": 1.75, "Hall_density_per_atom": 0.254, "Hall_mobility_for_each_nm_of_path_cm2_V_s": 2.0}, "LAK": {"sign": "as of electrons", "Hall_density_1e22_per_cm3": 1.89, "Hall_density_per_atom": 0.276, "Hall_mobility_for_each_nm_of_path_cm2_V_s": 1.88}, "HSE06": {"sign": "as of electrons", "Hall_density_1e22_per_cm3": 1.94, "Hall_density_per_atom": 0.283, "Hall_mobility_for_each_nm_of_path_cm2_V_s": 1.79}, "r²SCAN with spin–orbit coupling": {"sign": "as of electrons", "Hall_density_1e22_per_cm3": 1.8, "Hall_density_per_atom": 0.262, "Hall_mobility_for_each_nm_of_path_cm2_V_s": 1.94}}, "by_band_in_r²SCAN_for_equal_paths": {"about": "The bands near the Fermi level, upwards in energy, but for those with next to no part. Two that a screw axis sticks together on a face of the zone count as one.", "bands": [{"percent_of_the_conductivity": 0.0, "part_of_the_mean_Hall_coefficient_1e-10_m3_C": 0.011}, {"percent_of_the_conductivity": 63.5, "part_of_the_mean_Hall_coefficient_1e-10_m3_C": 0.006}, {"percent_of_the_conductivity": 36.5, "part_of_the_mean_Hall_coefficient_1e-10_m3_C": -3.49}]}, "magnetoresistance": {"about": "The rise of the resistivity in a field, in % and to no finer than 0.001, for equal paths. It depends only on the field times the path. A mean is over fields and currents along x, y and z. These values have no lab check.", "transverse_mean": {"r²SCAN": {"100 T nm": 2.4, "1000 T nm": 51.0}, "PBEsol": {"100 T nm": 2.3, "1000 T nm": 49.0}, "LAK": {"100 T nm": 2.5, "1000 T nm": 53.0}, "HSE06": {"100 T nm": 2.2, "1000 T nm": 48.0}, "r²SCAN with spin–orbit coupling": {"100 T nm": 2.8, "1000 T nm": 59.0}}, "longitudinal_mean": {"r²SCAN": {"100 T nm": 1.5, "1000 T nm": 23.0}, "PBEsol": {"100 T nm": 1.4, "1000 T nm": 21.0}, "LAK": {"100 T nm": 1.6, "1000 T nm": 24.0}, "HSE06": {"100 T nm": 1.4, "1000 T nm": 21.0}, "r²SCAN with spin–orbit coupling": {"100 T nm": 1.3, "1000 T nm": 19.0}}, "in_r²SCAN_at_100_T_nm": {"field along x": {"current along x": 1.5, "current along y": 2.8, "current along z": 2.0}, "field along y": {"current along x": 2.6, "current along y": 1.9, "current along z": 2.5}, "field along z": {"current along x": 1.9, "current along y": 2.6, "current along z": 1.0}}}, "Fermi_surface": {"r²SCAN": {"rho_lambda_1e-16_ohm_m2": {"along a": 19.2, "along b": 20.0, "along c": 14.6, "mean": 17.6}, "mean_speed_1e5_m_s": 4.97, "ballistic_conductance_1e15_S_m2": {"(001)": 0.468, "(100)": 0.408, "(010)": 0.391, "(110)": 0.398, "(101)": 0.452, "(011)": 0.467, "(111)": 0.45}}, "PBEsol": {"rho_lambda_1e-16_ohm_m2": {"along a": 19.4, "along b": 20.3, "along c": 15.0, "mean": 17.9}, "mean_speed_1e5_m_s": 4.61, "ballistic_conductance_1e15_S_m2": {"(001)": 0.458, "(100)": 0.401, "(010)": 0.382, "(110)": 0.394, "(101)": 0.443, "(011)": 0.457, "(111)": 0.442}}, "LAK": {"rho_lambda_1e-16_ohm_m2": {"along a": 19.3, "along b": 20.0, "along c": 14.4, "mean": 17.5}, "mean_speed_1e5_m_s": 5.15, "ballistic_conductance_1e15_S_m2": {"(001)": 0.474, "(100)": 0.408, "(010)": 0.395, "(110)": 0.397, "(101)": 0.456, "(011)": 0.473, "(111)": 0.454}}, "HSE06": {"rho_lambda_1e-16_ohm_m2": {"along a": 19.2, "along b": 20.5, "along c": 15.0, "mean": 17.9}, "mean_speed_1e5_m_s": 5.97, "ballistic_conductance_1e15_S_m2": {"(001)": 0.456, "(100)": 0.402, "(010)": 0.38, "(110)": 0.394, "(101)": 0.444, "(011)": 0.455, "(111)": 0.442}}, "r²SCAN with spin–orbit coupling": {"rho_lambda_1e-16_ohm_m2": {"along a": 19.4, "along b": 20.5, "along c": 14.8, "mean": 17.9}, "mean_speed_1e5_m_s": 4.9, "ballistic_conductance_1e15_S_m2": {"(001)": 0.461, "(100)": 0.4, "(010)": 0.379, "(110)": 0.391, "(101)": 0.447, "(011)": 0.46, "(111)": 0.445}}}, "at_0_K": {"Hall_coefficient_1e-10_m3_C": {"r²SCAN": {"equal_mean_free_paths": {"field along a": -1.36, "field along b": -4.06, "field along c": -3.55, "mean": -2.99}, "equal_relaxation_times": {"field along a": 0.708, "field along b": 0.961, "field along c": -1.42, "mean": 0.082}}}, "largest_change_of_a_component_with_finer_meshes_and_sheets_in_r²SCAN": {"equal_mean_free_paths": {"1e-10_m3_C": 0.011, "percent_of_the_largest_component": 0.3}, "equal_relaxation_times": {"1e-10_m3_C": 0.008, "percent_of_the_largest_component": 0.6}}}, "copper_calculated_likewise": {"Hall_coefficient_at_295_K_1e-10_m3_C": {"with_the_phonons'_scattering": {"r²SCAN": -0.399, "PBEsol": -0.389, "RPBE": -0.477}, "equal_mean_free_paths": {"r²SCAN": -0.357, "PBEsol": -0.358, "LAK": -0.35, "HSE06": -0.375}, "equal_relaxation_times": {"r²SCAN": -0.452, "PBEsol": -0.453, "LAK": -0.444, "HSE06": -0.472}}, "transverse_magnetoresistance_at_100_T_nm_percent": {"r²SCAN": 0.027, "PBEsol": 0.027, "LAK": 0.027, "HSE06": 0.028}}, "structure_in_r²SCAN": {"conventional_cell": {"lengths_A": [5.4646, 10.5789, 4.0296], "angles_deg": [90.0, 90.0, 90.0]}, "primitive_vectors_A": [[5.4646, 0.0, 0.0], [0.0, 10.5789, 0.0], [0.0, 0.0, 4.0296]], "fractional_sites": [["Pd", 0.0, 0.0, 0.0], ["Pd", 0.5, 0.5, 0.0], ["Pd", 0.0977, 0.2687, 0.0], ["Pd", 0.9023, 0.7313, 0.0], ["Pd", 0.4023, 0.7687, 0.0], ["Pd", 0.5977, 0.2313, 0.0], ["Pd", 0.1882, 0.6045, 0.5], ["Pd", 0.8118, 0.3955, 0.5], ["Pd", 0.3118, 0.1045, 0.5], ["Pd", 0.6882, 0.8955, 0.5], ["Ga", 0.0, 0.5, 0.0], ["Ga", 0.5, 0.0, 0.0], ["Ga", 0.1516, 0.8539, 0.5], ["Ga", 0.8484, 0.1461, 0.5], ["Ga", 0.3484, 0.3539, 0.5], ["Ga", 0.6516, 0.6461, 0.5]]}, "notes_on_the_results": {"doubts": ["In HSE06 the program warned of a possible lower state, with a gap or unpaired spins, though true metals can get that warning too. None was searched for.", "For a field along at least one axis, the Hall coefficient's sign depends on the scattering."]}, "run_times": ["r²SCAN relaxation of the crystal, with a search for lower electronic states, in our DFT code (16 atoms): 177 s on 32 vCPUs (AMD EPYC).", "r²SCAN Fermi sheets at 295 K, with their orbits in a magnetic field, in our DFT code, in which at least one calculation stopped for want of memory: 666 s on 16 vCPUs (Intel Xeon).", "r²SCAN Fermi sheets at 295 K, with their orbits in a magnetic field, in our DFT code (16 atoms): 66 s on 16 vCPUs (AMD EPYC).", "r²SCAN Fermi sheets at 0 K, with their orbits in a magnetic field, in our DFT code, 2 runs (16 atoms): 131 to 236 s each on 16 vCPUs (AMD EPYC 9755, Intel Xeon).", "PBEsol Fermi sheets at 295 K, with their orbits in a magnetic field, in our DFT code, in which at least one calculation stopped for want of memory: 490 s on 16 vCPUs (Intel Xeon).", "PBEsol Fermi sheets at 295 K, with their orbits in a magnetic field, in our DFT code (16 atoms): 54 s on 16 vCPUs (AMD EPYC).", "LAK Fermi sheets at 295 K, with their orbits in a magnetic field, in our DFT code, in which at least one calculation stopped for want of memory: 165 s on 16 vCPUs (AMD EPYC).", "LAK Fermi sheets at 295 K, with their orbits in a magnetic field, in our DFT code (16 atoms): 139 s on 16 vCPUs (Intel Xeon).", "HSE06 Fermi sheets at 295 K, with their orbits in a magnetic field, in our DFT code, in which at least one calculation stopped for want of memory: 641 s on 16 vCPUs (Intel Xeon).", "HSE06 Fermi sheets at 295 K, with their orbits in a magnetic field, in our DFT code (16 atoms): 183 s on 16 vCPUs (Intel Xeon).", "r²SCAN with spin–orbit coupling Fermi sheets at 295 K, with their orbits in a magnetic field, in our DFT code, in which at least one calculation stopped for want of memory: 924 s on 16 vCPUs (AMD EPYC 9755).", "r²SCAN with spin–orbit coupling Fermi sheets at 295 K, with their orbits in a magnetic field, in our DFT code (16 atoms): 131 s on 16 vCPUs (AMD EPYC).", "r²SCAN Fermi sheets at 295 K, for the sum over their triangles, in our DFT code (16 atoms): 774 s on 16 vCPUs (Intel Xeon).", "PBEsol Fermi sheets at 295 K, for the sum over their triangles, in our DFT code, 2 runs (16 atoms): 90 to 322 s each on 16 vCPUs (AMD EPYC, Intel Xeon).", "LAK Fermi sheets at 295 K, for the sum over their triangles, in our DFT code, 2 runs (16 atoms): 213 to 391 s each on 16 vCPUs (AMD EPYC, Intel Xeon).", "HSE06 Fermi sheets at 295 K, for the sum over their triangles, in our DFT code, 2 runs (16 atoms): 199 to 475 s each on 16 vCPUs (AMD EPYC, Intel Xeon).", "r²SCAN with spin–orbit coupling Fermi sheets at 295 K, for the sum over their triangles, in our DFT code (16 atoms): 197 s on 16 vCPUs (AMD EPYC)."]}